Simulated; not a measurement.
{"formula": "MgGeO3", "space_group": "Cmcm", "property": "Seebeck coefficient against doping and temperature", "of": {"carriers": "electrons"}, "method": {"name": "Boltzmann equation at a constant relaxation time, on HSE06's bands with spin–orbit coupling, as our own script fitted them to its levels and r²SCAN's", "program": "The DFT code and BoltzTraP2 26.3.1"}, "notes": ["BoltzTraP2 interpolated the bands from 352 k-points that symmetry leaves distinct, and misses further points near the edges by about 1 meV.", "Each mass is that of one parabolic band with as many electrons and the same conductivity or Seebeck coefficient.", "The values without an axis are for grains of all orientations side by side.", "While one sign of carrier conducts, the coefficient depends on how the relaxation time changes with energy, and not on its length. The second set of values has scattering in proportion to the density of states, which in doped crystals missed measurements by more, nearly always falling short, and sometimes had the wrong sign.", "The highest power factor is sought among the dopings of 10¹⁷ to 10²¹ per cm³ that give the coefficient the carriers' own sign, and leave the Fermi level within 0.5 eV of the gap.", "Doping only moves the Fermi level in the static crystal's bands, which is crude at 10²¹ per cm³. Phonon drag and polarons are left out, and whether the crystal can be so doped or so heated isn't calculated.", "The remaining notes are on the crystal's structure and ground state.", "The gap in r²SCAN is typically 20 to 30% too narrow, by our tests."], "caution": "Some of these results are doubtful; see the notes after them.", "structure": {"cell": {"a": 2.809, "b": 9.342, "c": 6.931}, "sites": [["Mg", "4c", 0, 0.26, 0.25], ["Ge", "4a", 0, 0, 0], ["O", "4c", 0, 0.9169, 0.25], ["O", "8f", 0, 0.3691, 0.5599]], "relaxed_in": "r²SCAN", "starting_structure": "a calculated one from the Materials Project"}, "values": {"net_doping_per_cm3": [1e+18, 1e+19, 1e+20, 1e+21], "seebeck_coefficient_microvolt_per_K": {"300 K": [-344, -160, -45, null], "600 K": [-434, -241, -86, null], "900 K": [-488, -293, -121, null]}, "seebeck_coefficient_with_scattering_by_density_of_states_microvolt_per_K": {"300 K": [-296, -121, -27, null], "600 K": [-385, -195, -54, null], "900 K": [-437, -243, -81, null]}, "seebeck_coefficient_by_axis_microvolt_per_K": {"a": {"300 K": [-344, -160, -45, null], "600 K": [-435, -242, -87, null], "900 K": [-489, -294, -123, null]}, "b": {"300 K": [-343, -159, -44, null], "600 K": [-433, -240, -84, null], "900 K": [-486, -291, -119, null]}, "c": {"300 K": [-343, -160, -45, null], "600 K": [-434, -241, -86, null], "900 K": [-488, -292, -121, null]}}, "conductivity_over_relaxation_time_1e18_per_ohm_m_s": {"300 K": [0.09, 0.89, 8.2, null], "600 K": [0.087, 0.86, 8.1, null], "900 K": [0.084, 0.84, 8.0, null]}, "conductivity_over_relaxation_time_by_axis_1e18_per_ohm_m_s": {"a": {"300 K": [0.11, 1.1, 10, null], "600 K": [0.1, 1.0, 9.9, null], "900 K": [0.1, 1.0, 9.8, null]}, "b": {"300 K": [0.079, 0.78, 7.1, null], "600 K": [0.076, 0.76, 7.0, null], "900 K": [0.073, 0.73, 6.8, null]}, "c": {"300 K": [0.083, 0.82, 7.5, null], "600 K": [0.08, 0.79, 7.4, null], "900 K": [0.077, 0.77, 7.3, null]}}, "fermi_level_above_the_conduction_band_bottom_eV": {"300 K": [-0.04, 0.04, 0.24, null], "600 K": [-0.13, 0.0, 0.23, null], "900 K": [-0.25, -0.06, 0.21, null]}, "conductivity_mass_in_electron_masses": {"300 K": [0.31, 0.32, 0.34, null], "600 K": [0.32, 0.33, 0.35, null], "900 K": [0.33, 0.34, 0.35, null]}, "seebeck_mass_in_electron_masses": {"300 K": [0.31, 0.31, 0.32, null], "600 K": [0.31, 0.32, 0.33, null], "900 K": [0.32, 0.32, 0.33, null]}, "highest_power_factor_over_relaxation_time_1e10_W_per_m_K2_s": {"300 K": 2.3, "600 K": 6.5, "900 K": 12}, "doping_at_that_power_factor_per_cm3": {"300 K": 2e+19, "600 K": 4e+19, "900 K": 8e+19}, "seebeck_coefficient_at_that_power_factor_microvolt_per_K": {"300 K": -129, "600 K": -132, "900 K": -136}, "gap_of_these_bands_eV": 4.73}, "ground_state": {"method": "r²SCAN", "program": "dft", "energy_above_hull_meV_per_atom": 140, "magnetic_order": "none"}, "notes_on_the_results": {"notes": ["The bands are r²SCAN's, corrected by a fit to HSE06's own levels at 60 k-points. Near the edges the fit misses a point that is left out of it by about 4 meV, on average.", "The bands have a gap of 4.73 eV, against a gap of 3.68 eV in r²SCAN with spin–orbit coupling.", "Within 0.3 eV of their bottom, the conduction bands have minima at Γ (one valley).", "A null Seebeck coefficient at one doping is where the Fermi level would lie over 0.5 eV beyond the gap, which wasn't calculated.", "The remaining notes are on the crystal's structure and ground state.", "The crystal lies 140 meV per atom above another structure of this formula, a measured one (COD 9000963) in space group C2/c."], "on_the_method": {"known_error": "In our only tests with gaps over 1 eV in r²SCAN, on three oxides and TiCoSb, whose gaps reach 2.2 eV, it fell short of all 14 measured coefficients, typically by a third."}}, "run_times": {"this_property": ["r²SCAN+SOC single point with band energies, 5 runs (10 atoms, 120 k-points): from 8 s (bands at 17 k-points) to 14 s (bands at 111 k-points) on 16 vCPUs (AMD EPYC), summing to 53 s.", "Gaussian-process model of a hybrid's correction to the bands, 3 runs: 2 s each on 4 vCPUs (AMD EPYC), summing to 6 s.", "HSE06+SOC single point with band energies, 2 runs (10 atoms, 48 k-points, light settings): 53 s (bands at 24 k-points) and 55 s (bands at 19 k-points) on 16 vCPUs (AMD EPYC).", "BoltzTraP2, band interpolation and Boltzmann transport (10 atoms, 8 bands, 352 irreducible k-points): 7 s on 4 vCPUs (AMD EPYC).", "BoltzTraP2, band interpolation and search for valleys (10 atoms, 8 bands, 352 irreducible k-points): 4 s on 4 vCPUs (AMD EPYC).", "Together these used 44 vCPU-minutes."]}}